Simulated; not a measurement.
{"formula": "BaMg2Au3", "space_group": "Cmcm", "property": "Bader charges", "method": {"name": "r²SCAN, with Bader's analysis of the density", "program": "our DFT code", "known_error": "In our tests on over 100 crystals, our DFT code's and VASP's mean charges of an element differed by 0.01 e in the median, and by about 0.3 e at most, in perchlorates, where our DFT code's match a calculation with all the electrons."}, "notes": ["Sites are numbered by element in the order of the structure's list, and are given only where an element's atoms differ by 0.05 e or more.", "A Bader charge is not an oxidation state: in a salt it's usually smaller, and in an alloy it also counts how the atoms share the space.", "Our own script averages the atoms' charges, and gives any maximum of the density on a bond between two like atoms of a non-metal or metalloid to those atoms.", "Electrons between the atoms, as in an electride, count as an atom's unless the density has a maximum there.", "The values leave out spin–orbit coupling."], "values": {"mean_charges_e": {"Ba": 1.36, "Mg": 1.54, "Au": -1.48}, "charges_of_unlike_sites_e": {"Au1": -1.33, "Au2": -1.55}, "mean_basin_volumes_Å3": {"Ba": 28.9, "Mg": 6.6, "Au": 34.1}}, "structure": {"cell": {"a": 11.161, "b": 8.724, "c": 5.926}, "sites": [["Ba", "4c", 0, 0.1849, 0.25], ["Mg", "8e", 0.298, 0, 0], ["Au", "4c", 0, 0.5755, 0.25], ["Au", "8g", 0.188, 0.7851, 0.25]], "relaxed_in": "r²SCAN", "starting_structure": "a calculated one from the Alexandria database"}, "ground_state": {"method": "r²SCAN", "program": "our DFT code", "energy_above_hull_meV_per_atom": 23, "magnetic_order": "none"}, "run_times": {"this_property": ["Our DFT code, r²SCAN single point with Bader charges (12 atoms, 288 k-points): 52 s on 4 vCPUs (AMD EPYC)."]}}